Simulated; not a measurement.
{"material": "amorphous SiO₂/largely crystalline HfO₂ with an oxide layer of 75% Mg and 25% Ga", "family": "dipole layers between amorphous silica and largely crystalline hafnia", "design": {"dopant": "Ga", "codopant": "Mg", "share": 75}, "added_cations_1e14_per_cm2": {"Ga": 1.81, "Mg": 5.44}, "method": "Learned potentials made this structure. NEP89 quenched the two films, and PET-MAD relaxed them, and then, with every mass set to 25 u, melted the middle of the stack at 5000 K, held it at 3200 K for 4.5 ps, cooled it to 1400 K in 9 ps and then to 100 K, and relaxed it. r²SCAN at 500 eV (PAW, Γ point, dipole correction) then relaxed it for up to 12 steps, towards 0.12 eV/Å. Atoms tagged 0 stayed where the potentials put them, and those tagged 2 moved as one body. The undoped stacks' and crystalline oxides' values were calculated beforehand in the DFT code, with the same PAW files. A threshold shift is the vacuum step of a blank, which is the same stack with a layer of HfO₂, less this stack's.", "check_against_measurements": "This method missed its check: for six elements, differences between mean shifts were 0.32 V off, where 0.25 was allowed and predicting no change gives 0.44. That supports a large change's direction, and not its size. The other quantities are unchecked. No measured shift was compared for Ga.", "limits": "There is no silicon channel, gate metal or fixed charge, and the layer was put at the interface by hand. The potentials have no explicit long-range electrostatics. PET-MAD's energies favour large dipoles more than r²SCAN's do, so it probably exaggerates differences between layers. The slab's free faces can set its gap. The melt's height is fixed by an assumed volume for each oxide, which the added thickness mostly repeats.", "note": "This is one small glass. Its step scatters from glass to glass by 0.6 to 1.2 V, depending on the layer, so only the mean of many is a prediction. A state's shares are as the DFT code divides it among the atoms, and another division would give other shares.", "zero_of_the_shifts": "The blank only adds HfO₂ to HfO₂, which should shift nothing, yet its vacuum step lies 0.26 ± 0.05 V from that of the stack with no layer, for an unknown cause. So the zero of these shifts is unsure by about that much, and those from the blank were mostly more negative than the measured ones. This layer's mean shift is negative from the blank and positive from the stack with no layer, so the calculation doesn't show which way it moves a threshold.", "threshold_shift_of_all_cells_V": {"mean": -0.257, "standard_error": 0.077, "cells": 128, "mean_from_the_stack_with_no_layer": 0.007}, "r2SCAN": {"vacuum_step_hafnia_less_silica_eV": -1.734, "slab_gap_eV": 4.131, "highest_filled_state_shares": {"O": 0.94, "Si": 0.04, "Hf": 0.0, "Mg": 0.02, "Ga": 0.0}, "lowest_empty_state_shares": {"O": 0.44, "Si": 0.01, "Hf": 0.5, "Mg": 0.04, "Ga": 0.01}, "threshold_shift_V": 0.241, "largest_force_left_eV_per_angstrom": 0.074, "dopants": {"Ga": {"effective_coordination_number": 3.95, "oxygen_bond_angstrom": 1.842, "share_of_its_oxygens_on_Si": 0.5, "share_of_its_oxygens_on_Hf": 0.5}, "Mg": {"effective_coordination_number": 3.85, "oxygen_bond_angstrom": 1.999, "share_of_its_oxygens_on_Si": 0.35, "share_of_its_oxygens_on_Hf": 0.7}}, "Si_O_Si_bridges": 44, "oxygens_on_one_Si": 8, "O_O_bonds": 0}, "HSE06_on_that_structure": {"vacuum_step_hafnia_less_silica_eV": -1.869, "slab_gap_eV": 5.238}, "structure_from_the_learned_potentials": {"cell_angstrom": [10.5, 10.5, 28.0], "elements": "O Si Si O O Si Si O O Si O O Si O O O O O Si O O O O O O O O O Si O O Si O O O Si Si O O O Si O O O Si O O Si O O Si Si Si O Si O O O O Si O O Si Si Si O Si Si O O O O Hf Hf O Hf Hf O O O Hf Hf O O O O O O O O O O Hf O O O Hf Hf Hf O O O O O O Hf O Hf O O O O O O O O O Hf Hf Hf O O O Hf O O O Hf O O Hf Hf Hf O O Hf O O Hf O O Hf O Hf Mg Mg O Ga O O Mg Mg O O O Mg Ga O O O Mg", "tags": "10001011111010010011000010101010111011110000100001011100011010100010011012111211221212221212222112122111222112121122222121111112121121222211112211111111111111111", "positions_angstrom": [[10.408, 0.073, 9.844], [2.773, 7.508, 5.98], [5.548, 6.995, 6.784], [3.584, 1.217, 7.725], [2.778, 1.006, 10.251], [3.217, 6.475, 8.49], [0.21, 6.371, 10.049], [2.51, 3.098, 11.902], [4.819, 10.072, 9.523], [6.23, 9.587, 10.206], [8.142, 2.323, 9.442], [2.497, 7.604, 7.58], [2.45, 1.478, 11.748], [8.548, 8.969, 5.822], [0.393, 4.509, 6.559], [0.139, 9.216, 12.001], [6.854, 7.806, 7.296], [10.115, 5.268, 8.922], [4.079, 0.981, 9.247], [0.717, 7.502, 13.629], [9.142, 8.653, 8.393], [6.147, 5.694, 6.023], [2.276, 0.732, 5.593], [8.913, 0.657, 7.359], [1.405, 5.422, 10.696], [10.33, 0.14, 5.215], [0.821, 1.281, 12.008], [8.212, 4.478, 7.266], [10.268, 0.156, 11.45], [4.796, 1.503, 5.443], [9.104, 3.623, 11.602], [2.027, 4.667, 6.512], [3.232, 6.914, 10.053], [8.855, 0.611, 11.996], [5.043, 2.192, 9.716], [0.05, 9.358, 8.813], [5.347, 3.768, 9.486], [3.348, 0.813, 12.898], [6.357, 10.161, 11.802], [5.889, 5.512, 15.674], [6.69, 4.342, 6.723], [7.545, 0.778, 5.099], [4.416, 7.71, 5.828], [2.776, 3.269, 6.103], [7.323, 0.748, 12.548], [5.593, 3.934, 7.866], [2.401, 5.958, 5.545], [9.656, 5.201, 7.374], [9.346, 6.672, 6.763], [6.933, 2.224, 12.015], [8.824, 0.057, 5.827], [3.023, 5.538, 10.862], [10.007, 7.84, 12.571], [0.637, 7.884, 9.495], [1.202, 10.078, 5.92], [2.55, 5.073, 8.001], [4.798, 6.534, 8.145], [9.805, 6.739, 11.385], [4.044, 4.529, 10.092], [6.364, 1.635, 5.856], [6.653, 4.184, 10.355], [6.475, 1.238, 7.438], [7.796, 3.115, 10.883], [3.366, 1.736, 6.21], [7.773, 1.135, 8.422], [0.888, 9.844, 7.511], [2.736, 4.118, 13.133], [8.456, 7.984, 7.088], [6.737, 3.186, 5.611], [3.38, 5.468, 12.464], [7.389, 10.382, 9.397], [1.851, 8.677, 5.327], [2.812, 0.206, 17.402], [4.554, 2.173, 22.475], [1.338, 9.301, 17.004], [5.921, 0.784, 17.271], [0.835, 8.589, 18.825], [2.803, 1.024, 22.899], [2.813, 4.335, 19.218], [2.154, 0.975, 15.602], [2.801, 10.09, 21.372], [6.306, 10.088, 21.37], [6.169, 4.777, 19.164], [4.553, 3.426, 20.893], [4.17, 4.055, 17.094], [6.306, 8.716, 22.84], [9.804, 8.715, 22.851], [8.065, 8.678, 20.889], [7.296, 0.337, 14.094], [2.801, 6.277, 22.901], [2.812, 9.5, 19.185], [4.554, 0.701, 21.084], [9.801, 4.835, 21.376], [8.053, 5.953, 21.081], [6.304, 1.024, 22.898], [10.113, 2.314, 14.752], [8.015, 8.876, 18.554], [4.553, 7.423, 22.472], [7.753, 9.125, 15.115], [1.045, 8.677, 20.889], [8.056, 3.428, 20.892], [6.238, 10.021, 19.168], [6.518, 7.512, 18.979], [7.569, 10.212, 16.942], [1.052, 0.704, 21.083], [2.8, 4.836, 21.379], [4.552, 5.95, 21.086], [0.866, 3.199, 18.75], [7.688, 7.713, 16.73], [6.305, 3.465, 22.846], [6.058, 8.234, 14.339], [8.056, 0.704, 21.08], [1.229, 4.46, 13.676], [0.002, 6.64, 15.871], [1.052, 3.426, 20.896], [2.799, 8.716, 22.84], [6.303, 6.275, 22.899], [8.056, 2.171, 22.474], [6.303, 4.837, 21.375], [6.599, 6.054, 17.458], [4.554, 8.676, 20.889], [1.093, 4.443, 17.158], [4.19, 1.421, 18.328], [4.764, 8.52, 18.801], [9.702, 9.947, 15.449], [9.757, 9.89, 19.213], [9.574, 7.473, 18.626], [8.055, 7.423, 22.471], [9.903, 4.552, 19.294], [9.799, 3.463, 22.85], [10.476, 1.219, 16.194], [2.85, 5.577, 17.403], [1.05, 7.424, 22.473], [4.575, 9.624, 17.077], [9.8, 6.272, 22.901], [9.804, 10.085, 21.374], [9.803, 1.02, 22.901], [1.051, 5.952, 21.085], [4.756, 3.308, 18.82], [1.536, 6.774, 18.358], [9.702, 2.367, 17.75], [10.018, 5.816, 17.612], [2.803, 3.466, 22.851], [1.052, 2.17, 22.478], [0.476, 8.527, 15.422], [10.278, 3.044, 12.982], [4.437, 6.898, 17.607], [3.568, 1.523, 14.547], [3.684, 3.426, 14.227], [1.465, 1.439, 18.108], [4.764, 7.024, 15.176], [5.176, 3.719, 15.479], [2.859, 6.277, 15.424], [8.247, 4.966, 17.338], [5.087, 1.644, 15.599], [8.184, 3.409, 18.682], [1.198, 6.018, 14.634], [8.581, 8.138, 13.324], [6.543, 2.455, 18.093], [6.39, 8.053, 10.558], [6.68, 8.159, 12.461]]}, "structure_after_r2SCAN": {"cell_angstrom": [10.5, 10.5, 28.0], "elements": "O Si Si O O Si Si O O Si O O Si O O O O O Si O O O O O O O O O Si O O Si O O O Si Si O O O Si O O O Si O O Si O O Si Si Si O Si O O O O Si O O Si Si Si O Si Si O O O O Hf Hf O Hf Hf O O O Hf Hf O O O O O O O O O O Hf O O O Hf Hf Hf O O O O O O Hf O Hf O O O O O O O O O Hf Hf Hf O O O Hf O O O Hf O O Hf Hf Hf O O Hf O O Hf O O Hf O Hf Mg Mg O Ga O O Mg Mg O O O Mg Ga O O O Mg", "tags": "10001011111010010011000010101010111011110000100001011100011010100010011012111211221212221212222112122111222112121122222121111112121121222211112211111111111111111", "positions_angstrom": [[10.357, 0.06, 9.844], [2.773, 7.508, 5.98], [5.548, 6.995, 6.784], [3.584, 1.217, 7.725], [2.723, 0.859, 10.168], [3.217, 6.475, 8.49], [0.188, 6.377, 10.012], [2.514, 2.964, 11.751], [4.828, 10.023, 9.421], [6.23, 9.524, 10.102], [8.107, 2.319, 9.451], [2.497, 7.604, 7.58], [2.38, 1.349, 11.651], [8.548, 8.969, 5.822], [0.393, 4.509, 6.559], [0.009, 9.153, 11.999], [6.854, 7.806, 7.296], [10.115, 5.268, 8.922], [4.061, 0.927, 9.225], [0.58, 7.318, 13.484], [9.142, 8.653, 8.393], [6.147, 5.694, 6.023], [2.276, 0.732, 5.593], [8.913, 0.657, 7.359], [1.36, 5.438, 10.706], [10.33, 0.14, 5.215], [0.754, 1.21, 11.979], [8.212, 4.478, 7.266], [10.177, 0.1, 11.444], [4.796, 1.503, 5.443], [8.974, 3.588, 11.657], [2.027, 4.667, 6.512], [3.229, 6.881, 10.067], [8.777, 0.587, 11.996], [4.987, 2.155, 9.72], [0.05, 9.358, 8.813], [5.298, 3.731, 9.472], [3.248, 0.627, 12.783], [6.307, 10.043, 11.709], [5.668, 5.293, 15.497], [6.69, 4.342, 6.723], [7.545, 0.778, 5.099], [4.416, 7.71, 5.828], [2.776, 3.269, 6.103], [7.216, 0.643, 12.5], [5.593, 3.934, 7.866], [2.401, 5.958, 5.545], [9.656, 5.201, 7.374], [9.346, 6.672, 6.763], [6.816, 2.123, 11.981], [8.824, 0.057, 5.827], [2.977, 5.491, 10.845], [9.869, 7.748, 12.472], [0.651, 7.891, 9.492], [1.202, 10.078, 5.92], [2.55, 5.073, 8.001], [4.798, 6.534, 8.145], [9.665, 6.709, 11.25], [3.996, 4.499, 10.062], [6.364, 1.635, 5.856], [6.577, 4.142, 10.379], [6.475, 1.238, 7.438], [7.701, 3.061, 10.9], [3.366, 1.736, 6.21], [7.773, 1.135, 8.422], [0.888, 9.844, 7.511], [2.634, 3.939, 13.026], [8.456, 7.984, 7.088], [6.737, 3.186, 5.611], [3.299, 5.329, 12.452], [7.402, 10.368, 9.375], [1.851, 8.677, 5.327], [2.593, -0.077, 17.236], [4.308, 1.859, 22.298], [1.112, 9.027, 16.856], [5.705, 0.509, 17.144], [0.6, 8.278, 18.654], [2.556, 0.711, 22.722], [2.576, 4.05, 19.04], [1.968, 0.671, 15.435], [2.554, 9.777, 21.194], [6.06, 9.775, 21.193], [5.935, 4.494, 18.998], [4.307, 3.112, 20.716], [3.972, 3.798, 16.922], [6.059, 8.402, 22.663], [9.558, 8.402, 22.674], [7.818, 8.364, 20.711], [7.138, 0.177, 14.03], [2.555, 5.964, 22.723], [2.574, 9.223, 19.021], [4.307, 0.388, 20.907], [9.555, 4.522, 21.199], [7.807, 5.64, 20.903], [6.058, 0.71, 22.721], [9.947, 2.082, 14.693], [7.786, 8.588, 18.388], [4.307, 7.11, 22.295], [7.547, 8.907, 14.979], [0.799, 8.364, 20.711], [7.81, 3.114, 20.714], [5.994, 9.732, 19.003], [6.278, 7.234, 18.813], [7.365, 9.958, 16.81], [0.806, 0.391, 20.906], [2.554, 4.523, 21.201], [4.306, 5.637, 20.908], [0.627, 2.928, 18.58], [7.447, 7.457, 16.567], [6.059, 3.152, 22.669], [5.883, 8.009, 14.152], [7.809, 0.391, 20.902], [1.1, 4.226, 13.52], [-0.242, 6.372, 15.666], [0.806, 3.113, 20.719], [2.553, 8.403, 22.662], [6.057, 5.962, 22.721], [7.809, 1.858, 22.296], [6.057, 4.524, 21.198], [6.356, 5.794, 17.295], [4.308, 8.362, 20.711], [0.859, 4.155, 16.974], [3.955, 1.147, 18.165], [4.525, 8.236, 18.63], [9.499, 9.68, 15.31], [9.523, 9.589, 19.039], [9.338, 7.183, 18.414], [7.809, 7.11, 22.294], [9.665, 4.287, 19.111], [9.553, 3.15, 22.672], [10.261, 0.937, 16.101], [2.616, 5.29, 17.212], [0.804, 7.111, 22.295], [4.352, 9.344, 16.906], [9.554, 5.958, 22.723], [9.557, 9.772, 21.196], [9.557, 0.707, 22.724], [0.805, 5.638, 20.907], [4.514, 3.03, 18.647], [1.289, 6.475, 18.168], [9.45, 2.09, 17.635], [9.774, 5.522, 17.4], [2.557, 3.153, 22.674], [0.806, 1.857, 22.301], [0.283, 8.275, 15.273], [10.138, 2.86, 12.959], [4.192, 6.609, 17.469], [3.393, 1.3, 14.448], [3.511, 3.204, 14.146], [1.227, 1.185, 17.884], [4.553, 6.796, 14.96], [5.046, 3.463, 15.343], [2.627, 6.052, 15.274], [7.995, 4.687, 17.15], [4.918, 1.392, 15.474], [7.943, 3.144, 18.516], [0.989, 5.792, 14.447], [8.436, 7.986, 13.215], [6.313, 2.182, 17.95], [6.395, 7.979, 10.38], [6.568, 7.989, 12.293]]}, "run_times": ["melt and quench of 2 cells with the learned potential PET-MAD, 64 runs (161 atoms): 2,047 to 5,762 s each on 4 vCPUs (AMD EPYC, Intel Xeon).", "r²SCAN relaxation, 128 runs (161 atoms): 95 to 1,109 s each on 16 vCPUs (AMD EPYC, Intel Xeon).", "HSE06 single point, 4 runs (161 atoms): 437 to 727 s each on 16 vCPUs (AMD EPYC, Intel Xeon)."]}